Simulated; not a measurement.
{"formula": "RbTaO3", "space_group": "C2/m", "property": "point defect", "of": {"defect": "interstitial H"}, "method": {"name": "r²SCAN supercell at one k-point, searched from several starting structures in PBEsol, corrected for its size, and set against HSE06's band edges", "program": "VASP 6.6.1, with our DFT code for the band edges and the permittivity, and pydefect 0.10.1 for the correction", "known_error": "Hydrogen's levels were 0.07 eV from measured ones on average in eight semiconductors, though in wide gaps it came out deep where a shallow state is also seen; formation energies were 0.5 eV off for Schottky and Frenkel pairs, nearly all in halides, and a like calculation of neutral oxygen vacancies was 0.8 eV off."}, "notes": ["Charges from +1 to −1 were calculated, in a supercell of 60 atoms whose images lie 9.6 Å apart. There, at one mean-value k-point, away from Γ, VASP relaxed eleven defect structures with PBEsol, and then, with r²SCAN, the best at each charge that the defect held. A relaxation stops, often at its first step in the second functional, once it is predicted to gain under 4 meV more in the first or 8 meV in the second, and that gain is counted. One that runs out of steps may have up to 50 meV left. The size correction (after Kumagai and Oba) uses a static permittivity of 8 to 22 by axis.", "Only its likeliest places were calculated, so a lower one may have been missed. Only the nearest neighbours are listed, so longer bonds may be left out. In such a compound of Ta, HSE06's gap may be too wide as well as too narrow, and the levels' depths err with it. The edges' error also passes into the formation energies of charged states, and of those with a shallow or localised carrier.", "The remaining notes are on the crystal's structure and ground state.", "In a wide-gap oxide of Ti, V, Nb, Ta, Mo or W, the gap in r²SCAN is typically 0 to 15% below the measured edge of absorption, by our tests."], "caution": "Some of these results are doubtful; see the notes after them.", "values": {"host_band_gap_eV": 5.13, "stable_charges": [1, -1], "transition_levels": [{"charges": "+1/-1", "above_valence_band_eV": 3.95, "below_conduction_band_eV": 1.19}], "formation_energy_with_fermi_level_at_valence_band_top_eV": {"+1": -2.28, "-1": 5.62}, "formation_energy_with_fermi_level_in_mid_gap_eV": 0.29, "growth_for_these_energies": {"favours_the_defect": "most", "chemical_potentials_from_elements_at_0_K_eV": {"H": -0.71}, "in_equilibrium_with": ["H₂ gas at 1000 K and 1 bar"]}}, "structure": {"cell": {"a": 9.614, "b": 8.52, "c": 8.169, "beta": 95.06}, "sites": [["Rb", "4g", 0, 0.234, 0], ["Rb", "4i", 0.3382, 0, 0.2608], ["Ta", "4h", 0, 0.1894, 0.5], ["Ta", "4i", 0.2604, 0, 0.6959], ["O", "4i", 0.1227, 0, 0.448], ["O", "4i", 0.3315, 0, 0.909], ["O", "8j", 0.1135, 0.34, 0.3977], ["O", "8j", 0.1197, 0.1672, 0.7111]], "relaxed_in": "r²SCAN", "starting_structure": "a measured one from the Crystallography Open Database"}, "ground_state": {"method": "r²SCAN", "program": "our DFT code", "energy_above_hull_meV_per_atom": 0, "magnetic_order": "none"}, "notes_on_the_results": {"notes": ["Aligned by the mean electrostatic potential, HSE06's valence-band top lies 0.73 eV below r²SCAN's, and its conduction-band bottom 0.31 eV above r²SCAN's, whose gap is 4.10 eV with the supercell's settings. These values leave out spin–orbit coupling, which narrows the ground state's gap by 0.03 eV. Unless it is said below, a deep level stays put while those edges move, so its depth changes by that edge's shift.", "The level (+1/−1) takes more than one electron at once (negative U), and there the charge 0 lies 0.61 eV higher with its electron self-trapped (and its self-interaction taken out).", "At a charge of +1, it has 1 O at 1.01 Å. At a charge of −1, it has 1 Ta at 1.89 Å, 1 O at 2.28 Å and 2 Rb at 2.71 to 2.73 Å.", "These further numbers aren't settled. The distortion that traps the electron costs 0.74 eV, so that its light would peak at 3.82 eV.", "With the Fermi level at the valence-band top, the formation energy is 2.28 eV at a charge of 0. By these runs that charge is never stable.", "H₂ is taken as no richer than at 1000 K and 1 bar, and all else is at 0 K. Steam and hydrogen's other gaseous compounds are counted only as solids at 0 K, so in a crystal that hydrogen reduces easily the true formation energy is higher. With the Fermi level less than 2.28 eV above the valence-band top its energy is below zero, so it would form until it had pushed the Fermi level back."]}, "run_times": {"this_property": ["Our DFT code, r²SCAN single point (20 atoms, 32 k-points): 14 s on 4 vCPUs (Intel Xeon 6975P-C).", "Our DFT code, HSE06 single point with band energies (20 atoms, 18 k-points, bands at 4 k-points): 80 s on 16 vCPUs (AMD EPYC).", "Our DFT code, r²SCAN single point with band energies (20 atoms, 75 k-points, bands at 4 k-points): 17 s on 4 vCPUs (Intel Xeon Platinum 8488C).", "Our DFT code, r²SCAN DFPT Γ-point phonons, permittivity and Born charges with their ground state (20 atoms, 32 k-points, further k-points of its own for the field's response): 31 s on 16 vCPUs (AMD EPYC).", "pydefect, finite-size charge corrections, 18 runs: 2 to 4 s each on 4 vCPUs (AMD EPYC), summing to 49 s.", "Its runs, timed or not, include those on the perfect crystal, and any on an element, but not those behind its hull of competing phases."]}}